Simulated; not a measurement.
{"formula": "CsK3O2", "space_group": "Pn-3m", "property": "effective masses", "method": {"name": "r²SCAN+rVV10 without spin–orbit coupling or phonons, as the bare bands' conductivity masses, averaged over each edge's carriers at 300 K", "program": "The DFT code and BoltzTraP2 26.3.1", "known_error": "We have no test on bands as narrow as its holes', whose masses depend strongly on the functional, and whose real carriers often hop as small polarons, while in our tests the electrons' masses of 12 semiconductors were 8% off HSE06's."}, "notes": ["The distance to the next band is the least at one k-point, among the states within 0.1 eV of the edge.", "Spin–orbit coupling splits a degenerate valence top, and in our tests on nine cubic crystals made the holes' density-of-states mass 1.8 times lighter.", "The remaining notes are on the crystal's structure and ground state.", "The gap in r²SCAN+rVV10 is typically 20 to 30% too narrow, by our tests."], "structure": {"origin_choice": 2, "cell": {"a": 6.561}, "sites": [["Cs", "2a", 0.25, 0.25, 0.25], ["K", "6d", 0.25, 0.75, 0.75], ["O", "4b", 0, 0, 0]], "relaxed_in": "r²SCAN+rVV10", "starting_structure": "a calculated one from the Alexandria database"}, "values": {"electron_mass_mₑ": 0.41, "electron_density_of_states_mass_mₑ": 0.4, "effective_density_of_conduction_states_at_300_K_per_cm3": 6.4e+18, "conduction_bottom_at": "Γ", "distance_to_the_next_conduction_band_eV": 0.98, "hole_mass_mₑ": 3.2, "hole_density_of_states_mass_mₑ": 6.3, "effective_density_of_valence_states_at_300_K_per_cm3": 3.9e+20, "valence_top_at": "Γ", "distance_to_the_next_valence_band_eV": 0.0}, "ground_state": {"method": "r²SCAN+rVV10", "program": "dft", "energy_above_hull_meV_per_atom": 58, "magnetic_order": "none"}, "notes_on_the_results": {"notes": ["Three bands meet at the valence top, to within 5 meV."]}, "run_times": {"this_property": ["r²SCAN+rVV10 single point with band energies, 3 runs (12 atoms, 32 k-points): from 8 s (bands at 2 k-points) to 13 s (bands at 30 k-points) on 4 vCPUs (Intel Xeon), summing to 32 s.", "r²SCAN+rVV10 single point with band energies, 3 runs (12 atoms, 32 k-points): from 7 s to 28 s (both of those: bands at 320 k-points) on 16 vCPUs, summing to 53 s.", "BoltzTraP2, band interpolation and Boltzmann transport (12 atoms, 7 bands, 116 irreducible k-points): 6 s on 4 vCPUs (AMD EPYC).", "Together these used 17 vCPU-minutes."]}}